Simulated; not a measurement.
{"property": "XPS core-level shifts at a defect", "host": "β-Ga₂O₃", "formula": "Ga2O3", "space_group": "C2/m", "defect": "Ge on a site of Ga next to an interstitial O", "symbol": "Ge_Ga–O_i(-1)", "charge": -1, "series": ["Core-level shifts of Ge in β-Ga₂O₃", "Core-level shifts of the host's atoms around a guest on a site of Ga next to an interstitial O in β-Ga₂O₃"], "method": "Every value is calculated by DFT, and not measured, in the plane-wave PAW program VASP 6.6.1. The cell has 170 sites, on a lattice from r²SCAN in our DFT code, with one mean-value k-point, a cutoff of 410 eV, a finer grid for the density than usual and the PAW files Ga_d_GW, Ge_d_GW and O. The start is the lowest state of this charge in an earlier search of many sites, shapes and spins, in r²SCAN and HSE06. Its relaxation is in the meta-GGA r²SCAN, as a closed shell. That state's bonds, charges and core levels are used to choose at most three atoms, within 5.5 Å of the defect. On that structure, r²SCAN, the screened hybrid HSE06 and the GGA PBEsol give each one's binding energy as the difference of two total energies (ΔSCF), without and with a whole core hole. Its electron leaves the cell, the valence electrons relax, and the atoms and the other core electrons are held. The hole has no spin, and there is no spin–orbit coupling. Such an energy holds a constant of the PAW file, so only its shift is given, from a reference in the same supercell. Our own code aligns each cell with the perfect one by its far atoms' core levels, and takes out the potential of a charged defect's images, as Kumagai and Oba's point charges (Phys. Rev. B 89, 195205) in the crystal's calculated static permittivity. Bader charges are from critic2, with the smooth valence density summed in the whole density's basins, so they can differ from all-electron ones. The warm-ups start from neutral atoms' density, which in a charged cell draws a harmless warning from VASP's mixer (BRMIX).", "definitions": "A positive shift is to a higher binding energy. It's that between two peaks of one sample, with one Fermi level, in the limit of few defects. A defect that moves the Fermi level also moves all the peaks together, which isn't counted. A charged defect's own potential is counted, with no screening by free carriers or by a nearby defect of the other sign. The initial-state part is from the Kohn–Sham core level in the ground state, and the screening part is the rest, which is negative where the electrons screen the hole better than at the reference. The final state is the one that an SCF with a closed shell reached, and there are no satellites, widths or intensities. Few atoms lie beside a dilute defect, so a shift doesn't show that its peak could be seen. A small v is a vacancy.", "lab_check": "This method missed its lab check, whose mark was a mean miss of 25%. On 36 shifts of a host's atom with one or two known bonds changed, r²SCAN's mean miss was 0.63 eV, or 56% of the measured shifts' mean size (59% in HSE06 and 52% in PBEsol). Of the 34 that were measured at 0.3 eV or more, it gave 33 the right sign and 1 almost no shift, but it gave the smaller shift of Si–H in silicon the wrong sign. All are lines of O, C, Si, Ge or As, so no metal's line was checked, and none was measured at a lone defect in a bulk crystal. They are of the same bond at a surface, at an interface or in a film, where its strain, screening and charge differ. Our shift was too large in 13 of the 14 where our defect was charged (mostly O–H), and too small in 15 of the 22 where it was neutral. On 6 shifts between two forms of a guest, mostly in heavily doped or implanted samples, r²SCAN's mean miss was 2.55 eV (89%), with every sign right. Most of that miss is from two shifts in SiO₂ between forms of opposite charge, which it made about 2.5 times too large.", "known_error": "In our tests in r²SCAN, a cell about twice as large moved 35 shifts at 16 charged defects by a mean 0.02 eV (1.5% of their mean size) and at most 0.08, and 12 shifts at 6 neutral ones by a mean 0.04 eV (6%) and at most 0.15, at a deep defect in silicon. A cutoff of 600 eV with harder PAW files for the light elements moved 20 shifts by a mean 0.01 eV (0.7%). Like atoms' core levels in the perfect cells differ by up to 0.04 eV, and mostly by under 0.01, so a shift of under 0.1 eV means little. Searching 61 defects again, with three times the random moves, found a lower state at 7 of their 183 stable charges (4%).", "lines": [{"line": "Ge 2p", "atom": "Ge1", "which": "the defect's own Ge", "neighbours_in_r²SCAN": "5 O at 1.81 to 1.87 Å", "Bader_charge_in_r²SCAN_e": 2.48, "against": "the line of Ge_Ga(+1) in the same crystal", "shift_eV": {"r²SCAN": -1.44, "HSE06": -1.46, "PBEsol": -1.4}, "agreement_between_methods": "The three methods agree on the sign. They span 0.06 eV, or 4% of their mean size.", "parts_in_r²SCAN_eV": {"initial_state": -1.41, "screening": -0.03}, "alignment_and_images_included_in_r²SCAN_eV": -0.54, "reference_sites_in_r²SCAN": [{"neighbours": "4 O at 1.76 to 1.78 Å", "Bader_charge_e": 2.44}]}, {"line": "O 1s", "atom": "O2", "which": "part of the defect itself, on no site of O's own or sharing one", "neighbours_in_r²SCAN": "1 Ge at 1.81 Å, 2 Ga at 1.92 to 2.04 Å and 2 O at 2.30 to 2.33 Å", "Bader_charge_in_r²SCAN_e": -1.31, "against": "the mean line of O's sites in the perfect crystal", "shift_eV": {"r²SCAN": -1.92, "HSE06": -1.92, "PBEsol": -1.8}, "agreement_between_methods": "The three methods agree on the sign. They span 0.12 eV, or 6% of their mean size.", "parts_in_r²SCAN_eV": {"initial_state": -1.92, "screening": 0.0}, "alignment_and_images_included_in_r²SCAN_eV": -0.25, "reference_sites_in_r²SCAN": [{"share": 0.33, "neighbours": "4 Ga at 1.87 to 2.08 Å", "Bader_charge_e": -1.31, "shift_from_the_mean_eV": 0.1}, {"share": 0.33, "neighbours": "3 Ga at 1.84 to 1.94 Å", "Bader_charge_e": -1.3, "shift_from_the_mean_eV": 0.12}, {"share": 0.33, "neighbours": "3 Ga at 1.84 to 1.94 Å", "Bader_charge_e": -1.3, "shift_from_the_mean_eV": -0.22}]}, {"line": "Ga 2p", "atom": "Ga7", "which": "the Ga whose bonds the defect changes most, or one of several such, which is on or near a site of its own, 1.9 Å from the nearest part of the defect", "neighbours_in_r²SCAN": "5 O at 1.87 to 1.95 Å", "Bader_charge_in_r²SCAN_e": 1.95, "against": "the line of Ga on the same kind of site in the perfect crystal", "shift_eV": {"r²SCAN": -0.76, "HSE06": -0.77, "PBEsol": -0.76}, "shift_from_the_mean_line_of_all_its_sites_eV": {"r²SCAN": -0.72, "HSE06": -0.73, "PBEsol": -0.69}, "agreement_between_methods": "The three methods agree on the sign. They span 0.01 eV, or 1% of their mean size.", "parts_in_r²SCAN_eV": {"initial_state": -0.77, "screening": 0.01}, "alignment_and_images_included_in_r²SCAN_eV": -0.25, "reference_sites_in_r²SCAN": [{"is_this_atom's": true, "share": 0.5, "neighbours": "4 O at 1.84 to 1.87 Å", "Bader_charge_e": 1.91, "shift_from_the_mean_eV": 0.04}, {"share": 0.5, "neighbours": "6 O at 1.94 to 2.08 Å", "Bader_charge_e": 2.0, "shift_from_the_mean_eV": -0.04}]}], "structure_in_r²SCAN": {"shape": "One Ge lies on a 4-fold site of Ga, with 5 O at 1.81 to 1.87 Å. One O lies between the sites, with 1 Ge at 1.81 Å, 2 Ga at 1.92 to 2.04 Å and 4 O at 2.30 to 2.44 Å. Those two atoms are 1.81 Å apart. The site of Ga that holds Ge is of kind 1 of 2, which has 4 O at 1.84 to 1.87 Å in the perfect crystal.", "largest_force_eV_per_Å": 0.03, "triplet_above_the_closed_shell_at_this_structure_and_k_point_eV": 3.17, "nearest_and_most_shifted_atoms": {"columns": "atom, x, y and z (Å from the defect's middle), Bader charge (e), and initial-state shift (eV; Ga 2p, Ge 2p and O 1s) from its own site in the perfect crystal, or for one of the defect's own atoms from its reference", "rows": ["Ge1 0.501 0.677 0.326 +2.48 -1.41", "O2 -0.501 -0.677 -0.326 -1.31 -1.92", "O3 0.450 1.093 -1.437 -1.30 -0.68", "O4 1.674 -0.654 0.778 -1.30 -0.42", "O5 -0.715 0.872 1.707 -1.31 -0.12", "O6 1.511 2.200 0.707 -1.29 +0.01", "Ga7 0.503 -2.162 0.359 +1.95 -0.77", "Ga8 0.355 -0.741 -2.181 +1.98 -0.28", "O9 0.348 -2.521 -1.467 -1.30 -1.15", "O10 -2.883 -0.719 -0.081 -1.27 -0.61", "O11 -0.783 -2.275 1.763 -1.30 -0.45", "Ga12 -2.767 -0.707 -1.899 +1.91 -0.18", "O13 -1.347 -0.697 -3.129 -1.30 -0.07", "Ga14 -2.690 0.818 1.037 +1.99 -0.15", "Ga15 -2.682 -2.254 1.045 +1.99 -0.22", "Ga16 0.608 3.791 0.346 +1.91 -0.11", "Ga17 0.593 2.441 -2.683 +2.01 -0.63", "Ga18 0.569 -3.867 -2.671 +2.00 -0.74", "O19 0.662 0.915 -4.004 -1.30 -0.75", "O20 0.650 -2.339 -4.020 -1.30 -0.77"]}, "references": {"Ge_Ga(+1)": "One Ge lies on a 4-fold site of Ga, with 4 O at 1.76 to 1.78 Å. The site of Ga that holds Ge is of kind 1 of 2, which has 4 O at 1.84 to 1.87 Å in the perfect crystal."}, "primitive_cell_Å": ["0.0000 3.0398 0.0000", "-1.3888 0.0000 5.6410", "6.1283 -1.5199 0.0022"], "supercell_matrix": [[-2, -2, -1], [-4, 1, 0], [1, -1, -2]], "nearest_image_Å": 12.6}, "run_times": ["r²SCAN relaxation in VASP, with core levels and a triplet's single point, 2 runs (170 to 171 atoms): 1,787 to 2,301 s each on 16 vCPUs (AMD EPYC, Intel Xeon).", "r²SCAN relaxation of the perfect cell in VASP, with core levels (170 atoms): 1,010 s on 16 vCPUs (AMD EPYC).", "r²SCAN single point in VASP, and its Bader charges in critic2, 3 runs (170 to 171 atoms): 582 to 719 s each on 16 vCPUs (AMD EPYC).", "r²SCAN single points without a core hole and with each, in VASP, from a semilocal warm-up, 4 runs (170 to 171 atoms): 808 to 2,469 s each on 16 vCPUs (AMD EPYC).", "HSE06 single point without a core hole, in VASP, from a semilocal warm-up, 3 runs (170 to 171 atoms): 2,408 to 2,645 s each on 16 vCPUs (AMD EPYC).", "HSE06 single point with a core hole, in VASP, from a semilocal warm-up, 9 runs (170 to 171 atoms): 2,048 to 3,706 s each on 16 vCPUs (AMD EPYC, Intel Xeon).", "PBEsol single points without a core hole and with each, in VASP, from a semilocal warm-up, 4 runs (170 to 171 atoms): 600 to 1,305 s each on 16 vCPUs (AMD EPYC).", "PBEsol single point without a core hole, in VASP, from a semilocal warm-up (170 atoms): 371 s on 16 vCPUs (AMD EPYC)."]}